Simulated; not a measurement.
{"material": "amorphous SiO₂/largely crystalline HfO₂ with an oxide layer of 75% Th and 25% Mg", "family": "dipole layers between amorphous silica and largely crystalline hafnia", "design": {"dopant": "Th", "codopant": "Mg", "share": 25}, "added_cations_1e14_per_cm2": {"Mg": 1.81, "Th": 5.44}, "method": "Learned potentials made this structure. NEP89 quenched the two films, and PET-MAD relaxed them, and then, with every mass set to 25 u, melted the middle of the stack at 5000 K, held it at 3200 K for 4.5 ps, cooled it to 1400 K in 9 ps and then to 100 K, and relaxed it. r²SCAN at 500 eV (PAW, Γ point, dipole correction) then relaxed it for up to 12 steps, towards 0.12 eV/Å. Atoms tagged 0 stayed where the potentials put them, and those tagged 2 moved as one body. The undoped stacks' and crystalline oxides' values were calculated beforehand in the DFT code, with the same PAW files. A threshold shift is the vacuum step of a blank, which is the same stack with a layer of HfO₂, less this stack's.", "check_against_measurements": "This method missed its check: for six elements, differences between mean shifts were 0.32 V off, where 0.25 was allowed and predicting no change gives 0.44. That supports a large change's direction, and not its size. The other quantities are unchecked. No measured shift was compared for Th.", "limits": "There is no silicon channel, gate metal or fixed charge, and the layer was put at the interface by hand. The potentials have no explicit long-range electrostatics. PET-MAD's energies favour large dipoles more than r²SCAN's do, so it probably exaggerates differences between layers. The slab's free faces can set its gap. The melt's height is fixed by an assumed volume for each oxide, which the added thickness mostly repeats.", "note": "This is one small glass. Its step scatters from glass to glass by 0.6 to 1.2 V, depending on the layer, so only the mean of many is a prediction. A state's shares are as the DFT code divides it among the atoms, and another division would give other shares.", "zero_of_the_shifts": "The blank only adds HfO₂ to HfO₂, which should shift nothing, yet its vacuum step lies 0.26 ± 0.05 V from that of the stack with no layer, for an unknown cause. So the zero of these shifts is unsure by about that much, and those from the blank were mostly more negative than the measured ones.", "threshold_shift_of_all_cells_V": {"mean": -0.426, "standard_error": 0.066, "cells": 126, "mean_from_the_stack_with_no_layer": -0.151}, "r2SCAN": {"vacuum_step_hafnia_less_silica_eV": -2.498, "slab_gap_eV": 3.467, "highest_filled_state_shares": {"O": 0.94, "Si": 0.03, "Hf": 0.0, "Th": 0.01, "Mg": 0.01}, "lowest_empty_state_shares": {"O": 0.45, "Si": 0.01, "Hf": 0.33, "Th": 0.21, "Mg": 0.0}, "threshold_shift_V": 1.129, "largest_force_left_eV_per_angstrom": 0.07, "dopants": {"Mg": {"effective_coordination_number": 4.11, "oxygen_bond_angstrom": 2.019, "share_of_its_oxygens_on_Si": 0.56, "share_of_its_oxygens_on_Hf": 0.33}, "Th": {"effective_coordination_number": 5.2, "oxygen_bond_angstrom": 2.314, "share_of_its_oxygens_on_Si": 0.44, "share_of_its_oxygens_on_Hf": 0.52}}, "Si_O_Si_bridges": 39, "oxygens_on_one_Si": 18, "O_O_bonds": 0}, "structure_from_the_learned_potentials": {"cell_angstrom": [10.5, 10.5, 29.0], "elements": "O O Si O O O O Si Si O O Si O O O Si O O Si Si Si O O Si O O O Si O O Si Si O O O O O Si Si O O O Si Si O O Si O O Si O O O O O O O O O Si O Si Si O O O O Si Si O O Si Hf O O O Hf Hf O O O Hf O Hf O Hf Hf O O Hf Hf O O O O Hf O O O O Hf Hf O Hf Hf O O O O O O O O O Hf Hf Hf Hf O O O O O Hf O O Hf O O O O Hf O O O Hf Hf O O O Hf O O O Th Mg Th O O Th O Th O O O O O O O O O Th Th O Mg O", "tags": "1000101110101100011011011111001100111011010100010001010111100101000010001122121211112122222221222112121221121122111212221221111111121222112212211111111111111111111111", "positions_angstrom": [[10.354, 3.131, 11.15], [0.514, 7.755, 7.89], [7.578, 5.099, 5.928], [5.448, 2.96, 7.283], [0.852, 1.075, 12.486], [6.96, 9.418, 5.711], [7.602, 3.813, 12.758], [3.427, 2.867, 12.628], [2.776, 0.457, 9.421], [1.35, 4.02, 5.344], [5.061, 9.847, 13.042], [0.034, 3.964, 6.328], [1.369, 1.146, 9.866], [4.005, 7.272, 10.839], [3.249, 5.728, 5.574], [6.077, 6.374, 8.182], [7.47, 6.648, 5.355], [2.654, 5.488, 11.948], [1.022, 2.07, 11.171], [3.808, 7.034, 6.338], [7.835, 1.14, 15.749], [5.116, 5.108, 16.583], [5.039, 7.69, 5.51], [10.064, 7.05, 11.11], [1.167, 7.472, 11.301], [7.847, 0.036, 10.453], [8.027, 9.145, 12.841], [7.847, 9.134, 11.22], [6.71, 7.757, 7.615], [0.316, 5.029, 7.52], [7.893, 0.89, 9.08], [4.556, 0.367, 11.94], [4.504, 6.445, 7.712], [2.979, 3.756, 7.415], [9.176, 8.341, 10.728], [3.551, 10.382, 10.744], [5.546, 1.498, 11.342], [4.164, 3.02, 8.24], [2.521, 5.259, 13.503], [8.274, 5.474, 15.351], [4.05, 3.232, 5.092], [2.047, 6.13, 9.297], [5.555, 2.891, 5.676], [1.238, 6.864, 15.424], [9.461, 0.794, 8.522], [3.743, 1.508, 8.648], [9.966, 0.881, 6.993], [7.623, 2.433, 9.397], [0.534, 10.145, 6.68], [2.902, 4.169, 5.824], [2.411, 9.718, 8.42], [6.162, 6.11, 9.793], [6.595, 4.036, 5.164], [4.764, 3.756, 12.642], [0.008, 2.388, 6.716], [9.995, 6.13, 9.756], [8.453, 3.976, 18.031], [6.435, 8.405, 10.88], [2.515, 7.843, 15.608], [0.559, 6.25, 8.531], [9.084, 4.483, 5.763], [5.625, 7.022, 11.112], [1.488, 8.949, 7.334], [4.579, 3.824, 9.554], [8.576, 0.774, 6.183], [6.12, 1.372, 5.501], [6.996, 5.216, 7.464], [7.029, 0.372, 6.437], [2.498, 6.642, 10.776], [2.605, 8.134, 6.448], [6.599, 0.377, 8.062], [6.583, 7.89, 5.991], [8.635, 0.682, 19.242], [5.59, 5.477, 19.649], [6.591, 5.644, 23.9], [1.672, 0.396, 22.094], [4.391, 3.892, 19.825], [2.783, 9.143, 22.376], [8.124, 2.284, 20.305], [9.449, 3.894, 21.896], [4.7, 2.683, 15.316], [4.436, 6.994, 16.075], [6.277, 10.419, 19.092], [9.397, 3.797, 19.803], [4.149, 2.146, 23.865], [4.421, 7.249, 19.726], [0.196, 0.393, 23.482], [4.202, 0.397, 21.9], [9.397, 2.146, 23.856], [2.786, 2.146, 22.385], [8.033, 5.643, 22.372], [9.396, 5.649, 23.852], [6.592, 9.139, 23.901], [5.439, 2.314, 19.687], [1.34, 2.144, 23.908], [5.447, 0.39, 23.485], [4.199, 3.893, 21.901], [1.38, 8.132, 18.274], [6.449, 0.252, 15.628], [6.918, 3.892, 22.094], [2.525, 9.585, 16.995], [5.446, 7.391, 23.479], [9.092, 9.276, 19.259], [5.447, 3.892, 23.486], [8.035, 2.143, 22.378], [8.313, 5.464, 20.198], [3.694, 5.599, 14.617], [1.669, 3.894, 22.095], [9.899, 6.496, 18.121], [0.577, 10.084, 16.783], [9.446, 7.393, 21.889], [6.919, 0.392, 22.091], [9.437, 6.291, 12.424], [4.61, 9.029, 16.699], [3.436, 3.856, 16.072], [0.194, 3.894, 23.484], [6.483, 9.481, 17.341], [2.783, 5.646, 22.379], [1.338, 5.646, 23.902], [9.45, 0.398, 21.894], [2.769, 0.182, 15.39], [4.197, 7.391, 21.895], [6.592, 2.14, 23.905], [4.444, 0.563, 19.798], [3.694, 9.117, 20.073], [3.046, 0.643, 18.241], [9.972, 8.526, 17.604], [6.028, 7.775, 18.542], [2.875, 5.76, 20.189], [10.338, 7.634, 15.559], [2.884, 2.208, 20.257], [0.194, 7.393, 23.476], [8.037, 8.266, 16.799], [1.666, 7.394, 22.084], [4.149, 9.142, 23.851], [8.033, 9.143, 22.371], [1.561, 6.121, 18.537], [9.109, 0.589, 14.942], [6.917, 7.393, 22.083], [1.341, 9.141, 23.901], [1.734, 2.31, 18.512], [9.398, 9.144, 23.846], [4.147, 5.646, 23.856], [1.464, 5.6, 16.512], [6.36, 3.498, 10.775], [4.646, 0.448, 14.663], [8.18, 7.57, 14.251], [10.33, 1.769, 18.992], [3.27, 3.734, 18.112], [6.279, 4.401, 14.348], [3.505, 6.787, 17.969], [7.467, 6.048, 18.242], [1.539, 2.688, 16.488], [2.483, 2.858, 11.352], [3.635, 1.337, 13.079], [2.486, 3.626, 13.852], [1.203, 6.023, 14.038], [8.13, 0.663, 17.342], [7.704, 2.746, 15.611], [0.739, 4.201, 18.978], [10.246, 3.253, 14.285], [9.776, 4.072, 16.153], [0.777, 1.082, 14.602], [6.146, 7.152, 15.126], [9.539, 4.128, 12.544], [6.1, 6.231, 12.442]]}, "structure_after_r2SCAN": {"cell_angstrom": [10.5, 10.5, 29.0], "elements": "O O Si O O O O Si Si O O Si O O O Si O O Si Si Si O O Si O O O Si O O Si Si O O O O O Si Si O O O Si Si O O Si O O Si O O O O O O O O O Si O Si Si O O O O Si Si O O Si Hf O O O Hf Hf O O O Hf O Hf O Hf Hf O O Hf Hf O O O O Hf O O O O Hf Hf O Hf Hf O O O O O O O O O Hf Hf Hf Hf O O O O O Hf O O Hf O O O O Hf O O O Hf Hf O O O Hf O O O Th Mg Th O O Th O Th O O O O O O O O O Th Th O Mg O", "tags": "1000101110101100011011011111001100111011010100010001010111100101000010001122121211112122222221222112121221121122111212221221111111121222112212211111111111111111111111", "positions_angstrom": [[10.277, 3.29, 11.008], [0.514, 7.755, 7.89], [7.578, 5.099, 5.928], [5.448, 2.96, 7.283], [0.737, 1.219, 12.317], [6.96, 9.418, 5.711], [7.46, 4.022, 12.654], [3.309, 3.0, 12.53], [2.7, 0.51, 9.375], [1.35, 4.02, 5.344], [4.775, 9.821, 12.985], [0.034, 3.964, 6.328], [1.306, 1.282, 9.714], [3.979, 7.425, 10.771], [3.249, 5.728, 5.574], [6.077, 6.374, 8.182], [7.47, 6.648, 5.355], [2.621, 5.616, 11.822], [0.93, 2.207, 11.012], [3.808, 7.034, 6.338], [7.578, 1.265, 15.501], [4.958, 5.477, 16.436], [5.039, 7.69, 5.51], [10.009, 7.186, 11.01], [1.12, 7.608, 11.192], [7.857, 0.237, 10.444], [7.966, 9.296, 12.686], [7.829, 9.281, 11.074], [6.71, 7.757, 7.615], [0.316, 5.029, 7.52], [7.893, 0.974, 9.013], [4.418, 0.43, 11.909], [4.504, 6.445, 7.712], [2.979, 3.756, 7.415], [9.132, 8.464, 10.554], [3.377, 10.473, 10.751], [5.507, 1.47, 11.324], [4.164, 3.02, 8.24], [2.37, 5.442, 13.355], [7.796, 5.693, 15.342], [4.05, 3.232, 5.092], [2.054, 6.178, 9.25], [5.555, 2.891, 5.676], [0.952, 7.09, 15.175], [9.461, 0.794, 8.522], [3.743, 1.508, 8.648], [9.966, 0.881, 6.993], [7.626, 2.53, 9.232], [0.534, 10.145, 6.68], [2.902, 4.169, 5.824], [2.411, 9.718, 8.42], [6.138, 6.183, 9.826], [6.595, 4.036, 5.164], [4.672, 3.865, 12.53], [0.008, 2.388, 6.716], [9.975, 6.159, 9.738], [8.152, 4.254, 17.758], [6.402, 8.592, 10.688], [2.189, 8.107, 15.382], [0.559, 6.25, 8.531], [9.084, 4.483, 5.763], [5.599, 7.232, 11.046], [1.488, 8.949, 7.334], [4.561, 3.86, 9.537], [8.576, 0.774, 6.183], [6.12, 1.372, 5.501], [6.996, 5.216, 7.464], [7.029, 0.372, 6.437], [2.473, 6.793, 10.685], [2.605, 8.134, 6.448], [6.599, 0.377, 8.062], [6.583, 7.89, 5.991], [8.232, 0.942, 18.985], [5.234, 5.785, 19.425], [6.306, 5.955, 23.654], [1.387, 0.707, 21.848], [4.074, 4.179, 19.593], [2.498, 9.454, 22.13], [7.805, 2.569, 20.069], [9.164, 4.205, 21.649], [4.438, 2.982, 15.344], [4.125, 7.311, 15.915], [5.956, 10.673, 18.78], [9.03, 4.106, 19.556], [3.864, 2.457, 23.618], [4.079, 7.545, 19.485], [-0.088, 0.703, 23.235], [3.917, 0.707, 21.654], [9.113, 2.456, 23.609], [2.501, 2.456, 22.139], [7.748, 5.954, 22.126], [9.111, 5.959, 23.605], [6.308, 9.45, 23.654], [5.101, 2.608, 19.331], [1.055, 2.455, 23.662], [5.163, 0.701, 23.239], [3.915, 4.204, 21.655], [1.081, 8.404, 18.141], [6.149, 0.479, 15.359], [6.634, 4.202, 21.847], [2.146, 9.836, 16.846], [5.162, 7.702, 23.232], [8.855, 9.607, 19.146], [5.162, 4.203, 23.24], [7.75, 2.454, 22.132], [7.95, 5.747, 19.937], [3.503, 5.829, 14.483], [1.385, 4.205, 21.848], [9.673, 6.703, 17.908], [0.191, 10.276, 16.559], [9.162, 7.703, 21.643], [6.634, 0.703, 21.844], [9.31, 6.461, 12.302], [4.18, 9.446, 16.504], [3.107, 4.148, 15.941], [-0.09, 4.204, 23.237], [6.17, 9.633, 17.002], [2.498, 5.956, 22.132], [1.054, 5.957, 23.656], [9.166, 0.708, 21.647], [2.364, 0.422, 15.21], [3.912, 7.702, 21.648], [6.307, 2.451, 23.658], [4.141, 0.838, 19.504], [3.359, 9.424, 19.85], [2.651, 0.935, 18.045], [9.662, 8.766, 17.493], [5.617, 8.037, 18.248], [2.549, 6.066, 19.972], [10.002, 7.729, 15.331], [2.577, 2.521, 20.035], [-0.091, 7.704, 23.229], [7.791, 8.409, 16.78], [1.381, 7.705, 21.837], [3.864, 9.452, 23.604], [7.748, 9.453, 22.124], [1.235, 6.375, 18.32], [8.79, 0.728, 14.625], [6.632, 7.704, 21.837], [1.056, 9.451, 23.654], [1.367, 2.592, 18.334], [9.114, 9.455, 23.6], [3.863, 5.957, 23.61], [1.218, 5.84, 16.287], [6.337, 3.445, 10.693], [4.272, 0.333, 14.596], [7.782, 7.68, 14.019], [9.956, 2.046, 18.696], [2.894, 4.103, 17.938], [6.086, 4.333, 14.318], [3.162, 7.098, 17.732], [7.028, 6.265, 17.882], [1.226, 2.985, 16.313], [2.398, 2.971, 11.238], [3.578, 1.494, 13.024], [2.337, 3.811, 13.711], [1.032, 6.209, 13.814], [7.872, 0.747, 17.06], [7.499, 2.881, 15.449], [0.4, 4.467, 18.784], [10.016, 3.538, 14.145], [9.579, 4.416, 15.997], [0.444, 1.312, 14.413], [5.866, 7.938, 15.318], [9.408, 4.335, 12.353], [6.093, 6.687, 12.513]]}, "run_times": ["melt and quench of 2 cells with the learned potential PET-MAD, 64 runs (166 atoms): 3,061 to 6,061 s each on 4 vCPUs (AMD EPYC, Intel Xeon).", "r²SCAN relaxation, 127 runs (166 atoms): 162 to 914 s each on 16 vCPUs (AMD EPYC, Intel Xeon).", "HSE06 single point, 4 runs (166 atoms): 492 to 948 s each on 16 vCPUs (AMD EPYC, Intel Xeon)."]}